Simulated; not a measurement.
{"title": "A matched pair for the selective deposition of HfO₂: HfCp(OMe)₃, with aniline as the inhibitor, on W(110) and on SiO₂", "precursor": "HfCp(OMe)₃ [(cyclopentadienyl)trimethoxohafnium]", "inhibitor": "aniline", "co-reactant": "H₂O [water]", "series": ["Selective deposition: each precursor, after aniline, on two surfaces. The first is bare W(110), and the second is amorphous SiO₂ with 4.1 OH per nm²", "Selective deposition: HfCp(OMe)₃ [(cyclopentadienyl)trimethoxohafnium], after each inhibitor, on two surfaces. The first is bare W(110), and the second is amorphous SiO₂ with 4.1 OH per nm²"], "method": "Plane-wave PAW DFT, on periodic slabs. Learned potentials quenched any glass and proposed the poses and paths, and r²SCAN+rVV10 refined the lowest, so it gives the structures, bond lengths and charges. The other functionals' energies are single points on those structures, with hybrids only where the slab has a gap. A lower pose or path may exist, and only a few sorts of first reaction were searched. On a layer those were up to three sorts at what is left of the surface, and one attack on the inhibitor.", "known_errors": "Such calculations failed our test of whether they predict a measured selectivity. A kinetic rule, which we fixed beforehand, turned their energies into a call of growth on one surface, on the other, or with no selectivity. It was right for 22 of 50 published cases (44%), where always saying “no selectivity” is right for 25. Of the 25 selective cases it got 6 and had 3 backwards, and it called 9 of the other 25 selective. Where all the functionals agreed it was right for 19 of 38. On 24 further cases it got 11, as does that same guess. This tests the slabs, the energies and that rule together, and says nothing of any one energy's accuracy. The simpler comparisons of rates that are given here weren't tested themselves, and neither they nor the methods' agreement should be read as a forecast of whether or where a film grows. Each surface is one small, ideal patch, which is taken to stay as it is. A rate is that of the most reactive site that was found, however scarce, so a face with few such sites can seem as reactive as one with many. Steps, grain boundaries, dirt, later reactions, the precursor's decomposition in the gas and the growth of nuclei are left out, so a ratio of first steps' rates isn't a film's selectivity. This method's transition states missed our check against measurements: r²SCAN+rVV10 put 18 of 19, mostly of small molecules on silicon and metals, lower against the gas than experiments do, and was off by 0.38 eV on average (76% of their mean size, or 3.7 decades in a rate at 250 °C), and rev-vdW-DF2 by 0.30 eV (59%). A second check judged r²SCAN+rVV10's mean errors by pass marks that we fixed beforehand. Its measurements are mostly of small molecules, and its desorptions mostly of weakly bound ones, near 200 K. The 55 free-energy barriers to desorption from metals were 22% off, mostly too high, which passes, but is no better than guessing one value for all (rev-vdW-DF2 was 30% off, mostly too low, and misses). Without Au and Ag r²SCAN+rVV10's error is 32%, which would miss. The 31 on bare oxides and graphite were 18% off, which passes (rev-vdW-DF2 was 29% off, and misses). The 20 prefactors of desorption were 1.5 decades off, mostly too high, which only just passes, but is no better than guessing one value for all. The 16 free-energy barriers to a first reaction on metals were 26% off, mostly too low, which misses (rev-vdW-DF2 was 26% off, mostly too low, and misses). The 14 free-energy barriers to a layer's decomposition on metals were 51% off, mostly too high, which misses, and is no better than guessing one value for all (rev-vdW-DF2 was 50% off, and misses). The worst was four times too high, in a perfect layer that left its fragments no free site, and 3 more layers gave no value. The 10 chances that a precursor reacts at a collision were 4.2 decades off, too high in 8, which misses, and is no better than guessing one value for all (rev-vdW-DF2 was 4.0 decades off, too high in 8, and misses). About half of those references are our estimates from the dose that saturates a face, whereas the calculation is for its best site. The 12 chances that H₂ or CH₄ reacts at a collision with a metal were 1.6 decades off, too high in 12, which passes (rev-vdW-DF2 was 1.0 decades off, too high in 10, and passes). The 43 full layers' densities were 27% off, which misses. On metals the outcome was right for 42 of 43 molecules that react on heating, and 18 of 27 that leave whole, which misses. Another 5 of its slowest cases hadn't ended. No rate was checked for a precursor of Mo, Ru or Hf, on a native oxide, or for any precursor on a layer. The SiO₂ slab isn't in its lowest form. The values here count from the slab as it was prepared, unless they say otherwise.", "definitions": "Energies are electronic ones, in eV, with no zero-point term. A binding energy, a top and a reaction energy count from the surface and the molecule apart, and are negative where they lie lower. A reaction's top is its highest saddle, or what stands in for one, and its products may lie higher still. Its barrier is that top above the whole molecule's bound state, as it's given. No barrier was searched between that state and the gas or a path's start, so the desorption barrier is taken as the binding's size. A reaction's values are those of the site where its path was followed, and its product may lie lower at another. A table of the fastest reaction's rates takes each method's own fastest at each temperature. But on a layer each reaction's way in from the gas was followed too, and gives the top where it's the harder step. A layer's loss counts from the intact layer, with any co-reactant apart. It's that of one of the better-held molecules, so a weaker one may go sooner, and the last ones later. A method that has no value for it is given r²SCAN+rVV10's in the fates. Those and the uptakes are a freshly dosed layer's, before any co-reactant. A star marks what is bound to the surface, and ·H a molecule or ligand that has taken up a hydrogen.", "rates": {"about": "Rates are by transition-state theory, from each named method's energies on r²SCAN+rVV10's structures, with a value for each temperature. The spread is the range of the methods' logarithms. rev-vdW-DF2 and optB88-vdW are close kin, so their agreement shows little. Gases are ideal, with their translation, rigid rotation, symmetry number and spin. Calculated vibrations are r²SCAN+rVV10's harmonic ones, of the whole molecule and of the surface's light atoms that it engages. A small imaginary one counts as real, and any under 50 cm⁻¹ is raised to that. Estimated vibrations come from a rule of ours, which turns a gas's rigid motions into soft vibrations and is fitted to calculated ones, so their prefactors are only typical ones. On 919 calculated states, most of them outside that fit, it misses the free energy's thermal part by 12% on average (about 13-fold in a rate at 280 °C), and by far more with bulky ligands, so it's shifted to match a like calculated state where there is one. For a bulky precursor that is bonded or reacting on an insulator's layer, that shift instead comes from fits of ours to how tightly its structure is held, made on about 4,000 calculated states. With each face left out in turn, they miss those states' thermal part by 5% on average (about threefold in a rate at 250 °C). They're less sure in the most crowded states, and at a top that is no saddle. On a conductor's layer the same fits are used, and are less sure, since they were made on insulators. They're corrected there by half of their mean miss on the clean face, for that precursor or else for others. Every site is taken to cover 0.2 nm², to match the calculated one, to ignore its neighbours and to trap each molecule that strikes it while it's empty. Desorption follows from that by detailed balance. “At once” marks a constant over kT/h, about 10¹³ s⁻¹, where this theory fails and no spread is given. A reaction's rate is how fast an unreacted site is converted for good, if that were its only reaction. A product can fall back until its by-product leaves, or until a further step uses it up, which is assumed to take a second. Only the time that a site spends unreacted is counted, so a rate can exceed that step's. A reaction with no barrier, whose product lies below the bound molecule, is taken straight from the gas, with no wait as that molecule, so its rate is an upper limit. A layer's group that leaves as a molecule counts as lost only once it's in the gas. An H atom that splits off an arriving molecule on a metal is assumed not to return. The rate includes the wait for a molecule, so it can't exceed the collisions, and methods that all reach that limit may still differ on the barrier. Tunnelling, other conformers and a weakly bound molecule's free gliding are left out, so the spread isn't the whole error. These are single steps on an ideal face, and not rates of growth.", "celsius": [150, 250, 350], "pressures_Pa": {"precursor": 10, "inhibitor": 100, "co-reactant": 100}}, "surfaces": {"W(110)": {"is": "bare W(110)", "work_function_eV": {"r²SCAN+rVV10": 4.99}}, "SiO₂": {"is": "amorphous SiO₂ with 4.1 OH per nm²", "note": "This is one patch of 1.5 nm² of one glass, whose sites differ from each other and from other patches'. It has strained small rings, and hollows about 5 Å deep.", "slab's_band_edges_from_the_vacuum_eV": {"r²SCAN+rVV10": {"highest_filled": -8.15, "lowest_empty": -1.93}, "HSE06-D3(BJ)": {"highest_filled": -9.09, "lowest_empty": -1.75}}}}, "precursor_on_the_clean_surfaces": {"W(110)": {"cell": "1.13 nm², 64 atoms before the gas, 3×3 k-points and 540 eV", "whole_molecule": {"held_by": "4 bonds between its Hf and the face's W and 3 bonds between its O and the face's W", "shortest_distances_Å": {"its Hf to the face's W": 2.79, "its O to the face's W": 2.05}, "its_most_stretched_bond": "Hf–O, by 14%", "bader_charge_of_the_bound_molecule_e": -0.52, "binding_energy_eV": {"r²SCAN+rVV10": -3.86, "rev-vdW-DF2": -3.3, "optB88-vdW": -3.37, "spread": "0.56 eV (15%)"}, "vibrations": "calculated", "desorption": {"log10_prefactor_per_second_at_250_C": 23.2, "log10_rate_constant_per_second": {"r²SCAN+rVV10": [-21.8, -13.2, -7.4], "rev-vdW-DF2": [-15.2, -7.9, -2.9], "optB88-vdW": [-16.0, -8.5, -3.5], "spread": [6.6, 5.3, 4.5]}}}, "fastest_reaction_by_r²SCAN+rVV10_at_250_C": {"equation": "HfCp(OMe)₃ → HfC₈H₁₂O₃* + H* + H*, in which further bonds part too", "sort": "scission of one of its C–H bonds", "lengths_at_its_top_Å": {"C–H, parting": 1.32}, "bader_charge_of_the_gas's_atoms_at_its_end_e": -2.83, "barrier_eV": {"r²SCAN+rVV10": 0.56, "rev-vdW-DF2": 0.63, "optB88-vdW": 0.94, "spread": "0.38 eV (68%)"}, "top_eV": {"r²SCAN+rVV10": -3.29, "rev-vdW-DF2": -2.67, "optB88-vdW": -2.44, "spread": "0.85 eV (26%)"}, "reaction_energy_eV": {"r²SCAN+rVV10": -6.22, "rev-vdW-DF2": -5.36, "optB88-vdW": -5.14, "spread": "1.08 eV (17%)"}, "vibrations": "calculated and estimated", "log10_prefactor_per_second_at_250_C": 11.9, "notes_on_the_results": {"doubts": ["Bonds other than its own changed too, and the energies include that."]}}, "log10_rate_of_the_fastest_reaction_per_site_per_second": {"r²SCAN+rVV10": [4.1, 4.1, 4.1], "rev-vdW-DF2": [4.1, 4.1, 4.1], "optB88-vdW": [3.8, 4.1, 4.1], "spread": [0.3, 0.0, 0.0]}, "other_reactions": [{"equation": "HfCp(OMe)₃ → Hf(C₅H₅)(OMe)₂* + OMe*", "r²SCAN+rVV10": {"top_eV": -3.31, "reaction_energy_eV": -4.01}, "notes_on_the_results": {"doubts": ["At 250 °C its product mostly falls back."]}}, {"equation": "HfCp(OMe)₃ → Hf(OMe)₃* + C₅H₅*", "doubts": ["Some of these results are doubtful; see the notes after them."], "r²SCAN+rVV10": {"reaction_energy_eV": -4.22}, "notes_on_the_results": {"doubts": ["Its reaction energy is that of a lower form of the product, to which no way was calculated."]}}]}, "SiO₂": {"cell": "1.45 nm², 101 atoms before the gas, 1×1 k-points and 540 eV", "whole_molecule": {"held_by": "2 hydrogen bonds between its O and the face's H", "shortest_distances_Å": {"its O to the face's H": 1.59}, "its_most_stretched_bond": "Hf–O, by 3%", "bader_charge_of_the_bound_molecule_e": 0.09, "binding_energy_eV": {"r²SCAN+rVV10": -1.45, "rev-vdW-DF2": -1.36, "optB88-vdW": -1.67, "HSE06-D3(BJ)": -1.58, "ωB97M-V": -1.44, "spread": "0.31 eV (21%)"}, "vibrations": "calculated", "desorption": {"log10_prefactor_per_second_at_250_C": 22.1, "log10_rate_constant_per_second": {"r²SCAN+rVV10": [6.0, 9.1, 11.1], "rev-vdW-DF2": [7.1, 10.0, 11.9], "optB88-vdW": [3.4, 7.0, 9.4], "HSE06-D3(BJ)": [4.4, 7.8, 10.1], "ωB97M-V": [6.1, 9.2, 11.2], "spread": [3.7, 3.0, 2.5]}}}, "fastest_reaction_by_r²SCAN+rVV10_at_250_C": {"equation": "O–H* + HfCp(OMe)₃ → O–Hf(C₅H₅)(OMe)₂* + MeOH", "sort": "exchange of its OMe with the face's O–H", "lengths_at_its_top_Å": {"O–H, parting": 1.1, "H–O, forming": 1.33, "Hf–O, forming": 2.29}, "barrier_eV": {"r²SCAN+rVV10": 0.31, "rev-vdW-DF2": 0.36, "optB88-vdW": 0.4, "HSE06-D3(BJ)": 0.41, "ωB97M-V": 0.37, "spread": "0.10 eV (32%)"}, "top_eV": {"r²SCAN+rVV10": -1.14, "rev-vdW-DF2": -1.0, "optB88-vdW": -1.27, "HSE06-D3(BJ)": -1.17, "ωB97M-V": -1.08, "spread": "0.27 eV (24%)"}, "reaction_energy_with_the_by_product_in_the_gas_eV": {"r²SCAN+rVV10": -1.13, "rev-vdW-DF2": -1.07, "optB88-vdW": -1.27, "HSE06-D3(BJ)": -1.31, "ωB97M-V": -1.18, "spread": "0.24 eV (21%)"}, "desorption_barrier_of_the_by_product_eV": {"r²SCAN+rVV10": 0.64, "rev-vdW-DF2": 0.51, "optB88-vdW": 0.62, "HSE06-D3(BJ)": 0.51, "ωB97M-V": 0.64, "spread": "0.13 eV (20%)"}, "vibrations": "calculated", "log10_prefactor_per_second_at_250_C": 12.6}, "log10_rate_of_the_fastest_reaction_per_site_per_second": {"r²SCAN+rVV10": [4.1, 4.1, 3.5], "rev-vdW-DF2": [4.1, 3.8, 2.5], "optB88-vdW": [4.1, 4.1, 4.0], "HSE06-D3(BJ)": [4.1, 4.1, 3.7], "ωB97M-V": [4.1, 4.0, 3.1], "spread": [0.0, 0.3, 1.5]}, "other_reactions": [{"equation": "O–H* + HfCp(OMe)₃ → O–Hf(OMe)₃* + CpH", "r²SCAN+rVV10": {"top_eV": -0.41, "reaction_energy_with_the_by_product_in_the_gas_eV": -0.88}}]}}, "inhibitor_on_the_clean_surfaces": {"W(110)": {"cell": "1.13 nm², 64 atoms before the gas, 3×3 k-points and 510 eV", "whole_molecule": {"held_by": "10 bonds between its C and the face's W and 1 bond between its N and the face's W", "shortest_distances_Å": {"its C to the face's W": 2.19, "its N to the face's W": 2.28}, "its_most_stretched_bond": "C–C, by 6%", "bader_charge_of_the_bound_molecule_e": -1.12, "binding_energy_eV": {"r²SCAN+rVV10": -3.68, "rev-vdW-DF2": -3.2, "optB88-vdW": -2.91, "spread": "0.77 eV (21%)"}, "vibrations": "calculated", "desorption": {"log10_prefactor_per_second_at_250_C": 19.5, "log10_rate_constant_per_second": {"r²SCAN+rVV10": [-24.6, -16.1, -10.4], "rev-vdW-DF2": [-18.8, -11.5, -6.5], "optB88-vdW": [-15.3, -8.7, -4.2], "spread": [9.3, 7.4, 6.2]}}}, "fastest_reaction_by_r²SCAN+rVV10_at_250_C": {"equation": "aniline → NHPh* + H*, by N–H scission", "doubts": ["Some of these results are doubtful; see the notes after them."], "sort": "scission of its N–H bond", "lengths_at_its_top_Å": {"N–H, parting": 1.38}, "bader_charge_of_the_gas's_atoms_at_its_end_e": -1.82, "barrier_eV": {"r²SCAN+rVV10": 0.92, "rev-vdW-DF2": 0.89, "optB88-vdW": 0.91, "spread": "0.03 eV (3%)"}, "reaction_energy_eV": {"r²SCAN+rVV10": -3.94, "rev-vdW-DF2": -3.4, "optB88-vdW": -3.14, "spread": "0.80 eV (20%)"}, "vibrations": "calculated", "log10_prefactor_per_second_at_250_C": 13.5, "notes_on_the_results": {"doubts": ["By r²SCAN+rVV10 at 250 °C its H could return within a second, so its rate holds only if that H is carried off.", "Its reaction energy is that of a lower form of the product, to which no way was calculated."]}}, "log10_rate_of_the_fastest_reaction_per_site_per_second": {"r²SCAN+rVV10": [4.4, 5.3, 5.3], "rev-vdW-DF2": [4.8, 5.3, 5.3], "optB88-vdW": [4.5, 5.3, 5.3], "spread": [0.4, 0.0, 0.0]}, "other_reactions": [{"equation": "aniline → C₆H₆N* + H*, by C–H scission", "r²SCAN+rVV10": {"reaction_energy_eV": -3.82}}]}, "SiO₂": {"cell": "1.45 nm², 101 atoms before the gas, 1×1 k-points and 540 eV", "whole_molecule": {"held_by": "1 hydrogen bond between its N and the face's H", "shortest_distances_Å": {"its N to the face's H": 1.73}, "bader_charge_of_the_bound_molecule_e": 0.11, "binding_energy_eV": {"r²SCAN+rVV10": -1.13, "rev-vdW-DF2": -1.03, "optB88-vdW": -1.3, "HSE06-D3(BJ)": -1.16, "ωB97M-V": -1.17, "spread": "0.27 eV (24%)"}, "vibrations": "calculated", "desorption": {"log10_prefactor_per_second_at_250_C": 17.4, "log10_rate_constant_per_second": {"r²SCAN+rVV10": [5.1, 7.5, 9.0], "rev-vdW-DF2": [6.3, 8.5, 9.9], "optB88-vdW": [3.1, 5.8, 7.7], "HSE06-D3(BJ)": [4.7, 7.2, 8.8], "ωB97M-V": [4.7, 7.1, 8.7], "spread": [3.2, 2.7, 2.2]}}}, "fastest_reaction_by_r²SCAN+rVV10_at_250_C": {"equation": "OH* + aniline → NHPh* + H₂O", "doubts": ["Some of these results are doubtful; see the notes after them."], "sort": "condensation of its N–H with the face's O–H group", "lengths_at_its_top_Å": {"N–H, parting": 1.34, "O–H, parting": 1.34, "Si–N, forming": 1.85, "H–O, forming": 1.18}, "barrier_eV": {"r²SCAN+rVV10": 1.66, "rev-vdW-DF2": 1.54, "optB88-vdW": 1.68, "HSE06-D3(BJ)": 1.67, "ωB97M-V": 1.8, "spread": "0.26 eV (16%)"}, "desorption_barrier_of_the_by_product_eV": {"r²SCAN+rVV10": 0.5, "rev-vdW-DF2": 0.38, "optB88-vdW": 0.46, "HSE06-D3(BJ)": 0.39, "ωB97M-V": 0.47, "spread": "0.12 eV (24%)"}, "vibrations": "calculated", "log10_prefactor_per_second_at_250_C": 11.8, "notes_on_the_results": {"doubts": ["An approximate top stands in for its transition state, so its rate is rough.", "Its top is a saddle that a separate search of ours found, and wasn't converged again here."]}}, "log10_rate_of_the_fastest_reaction_per_site_per_second": {"r²SCAN+rVV10": [-6.4, -4.9, -4.1], "rev-vdW-DF2": [-5.8, -4.7, -4.0], "optB88-vdW": [-6.5, -3.6, -3.0], "HSE06-D3(BJ)": [-6.5, -4.7, -4.0], "ωB97M-V": [-8.1, -5.9, -5.0], "spread": [2.3, 2.3, 2.0]}, "other_reactions": [{"equation": "aniline → NHPh* + H*, by N–H scission, opening one of the face's Si–O bonds", "r²SCAN+rVV10": {"reaction_energy_eV": -0.46}, "notes_on_the_results": {"doubts": ["At 250 °C its product mostly falls back."]}}]}}, "inhibitor_layers": {"W(110)": {"form": "a layer of C₆H₆N from aniline, held by N–W and C–W bonds (aniline → C₆H₆N* + ½ H₂)", "molecules_in_the_cell": 4, "molecules_per_nm2": 2.7, "height_Å": 3.5, "bonds_to_the_face": {"N–W": {"for_each_molecule": 2.0, "mean_Å": 2.21}, "C–W": {"for_each_molecule": 6.0, "mean_Å": 2.4}}, "share_of_the_face_hidden_from_above": 0.9, "widest_opening_from_above_Å": 1.9, "widest_opening_with_one_missing_Å": 4.2, "energy_of_adding_the_first_eV": {"r²SCAN+rVV10": -3.16, "rev-vdW-DF2": -2.84, "optB88-vdW": -2.62, "spread": "0.54 eV (17%)"}, "loss_by_H₂O": {"equation": "C₆H₆N* + H₂O → aniline + OH*", "doubts": ["Some of these results are doubtful; see the notes after them."], "note": "In r²SCAN+rVV10 its top is crossed far faster than this, and the rate is set by the escape of what leaves.", "vibrations": "calculated", "notes_on_the_results": {"doubts": ["The layer is crowded, in that its weakest molecule gains 1.6 eV less than a lone one in r²SCAN+rVV10. Any one molecule's loss can relieve that, so a fast loss may only thin the layer."]}}}, "SiO₂": {"form": "a layer of C₆H₆N from aniline, held by N–Si bonds, in place of some of the face's OH (aniline + OH* → C₆H₆N* + H₂O)", "molecules_in_the_cell": 5, "molecules_per_nm2": 3.4, "height_Å": 3.9, "bonds_to_the_face": {"N–Si": {"mean_Å": 1.7}}, "hydrogen_bonds": {"the face's O–H to its N": {"for_each_molecule": 0.2, "mean_Å": 1.78}, "its N–H to the face's O": {"for_each_molecule": 0.2, "mean_Å": 2.17}}, "share_of_the_face_hidden_from_above": 0.81, "widest_opening_from_above_Å": 3.2, "widest_opening_with_one_missing_Å": 4.3, "energy_of_adding_the_first_eV": {"r²SCAN+rVV10": 0.11, "rev-vdW-DF2": 0.12, "optB88-vdW": -0.07, "HSE06-D3(BJ)": -0.05, "ωB97M-V": 0.0, "spread": "0.19 eV (173%)"}, "notes_on_the_results": {"doubts": ["By r²SCAN+rVV10 this form wouldn't be taken up in 100 s at 100 Pa and then stay for a second, between 100 and 300 °C, so the layer may not form.", "At 200 °C, with the inhibitor at 100 Pa and what it gives off at 0.1 Pa, this layer's free energy is about 0.4 eV a cell above that of a layer of 1 molecule, by r²SCAN+rVV10 and a lone molecule's thermal terms. So it would fill only with more of the inhibitor, or less of that gas."]}}}, "precursor_on_a_full_layer": {"W(110)": {"cell": "1.48 nm², with 136 atoms in the slab and its layer, 2×2 k-points and a cutoff of 540 eV", "not_searched": ["The clean face's reaction HfCp(OMe)₃ → Hf(OMe)₃* + C₅H₅* wasn't searched here."], "whole_molecule": {"held_by": "hydrogen bonding of its O to an inhibitor's H", "shortest_distances_Å": {"its O to an inhibitor's H": 2.13}, "height_of_its_Hf_above_the_undisturbed_layer's_highest_heavy_atom_Å": 1.1, "bader_charge_of_the_bound_molecule_e": 0.0, "binding_energy_eV": {"r²SCAN+rVV10": -0.92, "rev-vdW-DF2": -0.76, "optB88-vdW": -1.04, "spread": "0.28 eV (30%)"}, "vibrations": "estimated", "desorption": {"log10_prefactor_per_second_at_250_C": 18.3, "log10_rate_constant_per_second": {"r²SCAN+rVV10": [8.8, 10.6, 11.8], "rev-vdW-DF2": [10.7, 12.2, "at once"], "optB88-vdW": [7.3, 9.4, 10.9], "spread": [3.4, 2.8, null]}}}, "fastest_reaction_by_r²SCAN+rVV10_at_250_C": {"equation": "[C₆H₅N]H* + HfCp(OMe)₃ → [C₆H₅N]Hf(C₅H₅)(OMe)₂* + MeOH, where the inhibitor's group is in square brackets", "sort": "an attack at the inhibitor's own N–H", "lengths_at_its_top_Å": {"N–H, parting": 1.4, "H–O, forming": 1.13, "Hf–N, forming": 2.33}, "barrier_eV": {"r²SCAN+rVV10": 0.93, "rev-vdW-DF2": 1.08, "optB88-vdW": 1.11, "spread": "0.18 eV (19%)"}, "top_eV": {"r²SCAN+rVV10": 0.02, "rev-vdW-DF2": 0.33, "optB88-vdW": 0.08, "spread": "0.31 eV"}, "reaction_energy_with_the_by_product_in_the_gas_eV": {"r²SCAN+rVV10": 0.32, "rev-vdW-DF2": 0.49, "optB88-vdW": 0.28, "spread": "0.21 eV (66%)"}, "desorption_barrier_of_the_by_product_eV": {"r²SCAN+rVV10": 0.56, "rev-vdW-DF2": 0.36, "optB88-vdW": 0.42, "spread": "0.20 eV (36%)"}, "vibrations": "estimated", "log10_prefactor_per_second_at_250_C": 7.9}, "log10_rate_of_the_fastest_reaction_per_site_per_second": {"r²SCAN+rVV10": [-6.2, -6.3, -6.3], "rev-vdW-DF2": [-10.0, -9.3, -8.9], "optB88-vdW": [-6.9, -6.9, -6.8], "spread": [3.8, 3.0, 2.6]}, "other_reactions": [{"equation": "HfCp(OMe)₃ → C₈H₁₃HfO₃* + H*, by C–H scission", "r²SCAN+rVV10": {"top_eV": 0.22, "reaction_energy_eV": -1.15}}]}, "SiO₂": "It wasn't calculated, since this layer isn't shown to stay at any of these temperatures, by any of the methods."}, "precursor_on_a_layer_with_one_molecule_missing": {"W(110)": {"cell": "1.48 nm², with 123 atoms in the slab and its layer, 2×2 k-points and a cutoff of 540 eV", "not_searched": ["No further reaction was searched, since in the learned potential the precursor reacts freely with the face itself."], "whole_molecule": {"held_by": "bonding of its C to the face's W and bonding of its H to the face's W", "shortest_distances_Å": {"its C to the face's W": 2.39, "its H to the face's W": 1.96}, "height_of_its_Hf_above_the_undisturbed_layer's_highest_heavy_atom_Å": 2.0, "bader_charge_of_the_bound_molecule_e": -0.7, "binding_energy_eV": {"r²SCAN+rVV10": -1.13, "rev-vdW-DF2": -0.86, "optB88-vdW": -0.92, "spread": "0.27 eV (24%)"}, "vibrations": "estimated", "desorption": {"log10_prefactor_per_second_at_250_C": 22.2, "log10_rate_constant_per_second": {"r²SCAN+rVV10": [9.6, 12.0, "at once"], "rev-vdW-DF2": [12.8, "at once", "at once"], "optB88-vdW": [12.1, "at once", "at once"], "spread": [3.2, null, null]}}}, "fastest_reaction_by_r²SCAN+rVV10_at_250_C": {"equation": "HfCp(OMe)₃ → its products* (C–H parted)", "doubts": ["Some of these results are doubtful; see the notes after them."], "sort": "the reaction of a pose as DFT relaxed it", "reaction_energy_eV": {"r²SCAN+rVV10": -3.25, "rev-vdW-DF2": -2.68, "optB88-vdW": -2.79, "spread": "0.57 eV (18%)"}, "vibrations": "estimated", "notes_on_the_results": {"doubts": ["No barrier was found on the path to its product, so its rate is an upper limit.", "That nothing hinders its way from the gas is the learned potential's finding alone."]}}, "log10_rate_of_the_fastest_reaction_per_site_per_second": {"r²SCAN+rVV10": [4.1, 4.1, 4.1], "rev-vdW-DF2": [4.1, 4.1, 2.9], "optB88-vdW": [4.1, 4.1, 3.6], "spread": [0.0, 0.0, 1.2]}, "other_reactions": [{"doubts": ["Some of these results are doubtful; see the notes after them."], "r²SCAN+rVV10": {"top_eV": -1.28, "reaction_energy_eV": -3.25}, "notes_on_the_results": {"doubts": ["Its top is a constrained structure, and no saddle.", "Its top is a structure with its reacting bonds held near the proposed lengths, since DFT's own scan from there met no smooth crest (a tenth of such scans rose by over 0.2 eV and then fell).", "Other bonds changed too, or an inhibitor was pushed up, and the energies include that."]}}]}, "SiO₂": "It wasn't calculated, since this layer isn't shown to stay at any of these temperatures, by any of the methods."}, "comparison": {"about": "These are calculated steps on ideal slabs, and no forecast of whether or where a film grows, even where the methods agree. A rule that we built on such steps called 22 of 50 published cases of selective deposition rightly (44%), where always saying “no selectivity” gets 25. What follows comes from the same states as the rates above. The precursor's uptake is how often an empty site gains it for at least a second. Where the bound molecule stays that long, every collision is assumed to count, less any that a calculated saddle before that state turns back. Otherwise it's the collisions times the chance of its likeliest reaction that leaves its central atom there. It has a range where a product can fall back or carry that atom off, or where the whole molecule, if it ignored its neighbours, would fill most sites but leaves within a second, as the further step that uses that state up takes a second or no time. Where r²SCAN+rVV10 has a by-product leave within that second, its calculated exit is the further step, and gives no range. By our own criterion the inhibitor stays where a lone molecule takes the layer's form within 100 s at 100 Pa, and then can't return to the gas within a second. A form that loses an H to a metal, or an acidic one to a bare metallic nitride's N or a metal's adsorbed O (whose hop to the metal is assumed), stays instead unless it's over 0.2 eV uphill in free energy, with that H adsorbed or gone as H₂ at 0.1 Pa, and always where we lack the H's energy. The layer is then taken to be complete, unless heat removes one of its molecules, or takes one over the top of a scission on a metal (other than a β hydrogen's), within a second, which may only thin it, and the precursor then has no rate. Nor has it where a form that wouldn't last crosses such a top, or loses one of two fragments other than H, sooner than it returns to the gas. Otherwise, where no form stays the surface is taken to be clean, though a few molecules may still break there, and where only another form does, whose layer wasn't calculated, the precursor has no rate. A layer is full by our own cut-off on what a further molecule gains, and a missing molecule's site is as it was before the inhibitor came. Further bonds, cross-links and reactions of a molecule's leftover ligands are left out, and only a few sorts of loss were searched. A form that has given off a by-product is assumed not to return, though on a hydroxylated oxide it might, by taking a neighbouring OH's proton.", "the_inhibitor's_fate": {"W(110)": {"note": "These leave out its decomposition, which has no calculated rate.", "r²SCAN+rVV10": ["stays unless it decomposes", "stays unless it decomposes", "stays unless it decomposes"], "rev-vdW-DF2": ["stays unless it decomposes", "stays unless it decomposes", "stays unless it decomposes"], "optB88-vdW": ["stays unless it decomposes", "stays unless it decomposes", "stays unless it decomposes"]}, "SiO₂": {"r²SCAN+rVV10": ["reacts too slowly to stay", "reacts too slowly to stay", "reacts too slowly to stay"], "rev-vdW-DF2": ["reacts too slowly to stay", "reacts too slowly to stay", "reacts too slowly to stay"], "optB88-vdW": ["reacts too slowly to stay", "reacts too slowly to stay", "reacts too slowly to stay"], "HSE06-D3(BJ)": ["reacts too slowly to stay", "reacts too slowly to stay", "reacts too slowly to stay"], "ωB97M-V": ["reacts too slowly to stay", "reacts too slowly to stay", "reacts too slowly to stay"]}}, "log10_of_the_precursor's_uptake_on_W(110)_over_that_on_SiO₂": {"without the inhibitor": {"r²SCAN+rVV10": [0.0, 0.0, 0.6], "rev-vdW-DF2": [0.0, 0.3, 1.6], "optB88-vdW": [0.0, 0.0, 0.1], "spread": [0.0, 0.3, 1.5]}}, "at_250_C": {"the inhibitor": "By r²SCAN+rVV10, on W(110) the inhibitor stays unless it decomposes, and on SiO₂ it reacts too slowly to stay. On W(110) no rate is given for the layer's loss by heat. On SiO₂ the inhibitor would react in about 10^4.9 s, so a longer dose or a slightly lower barrier would leave some of it. On SiO₂ the inhibitor's own barrier is rough, as its top is no saddle.", "without the inhibitor": "By r²SCAN+rVV10, on W(110) the precursor binds by 3.9 eV and stays, and is assumed to be taken up at every collision, which is an upper limit, as any barrier on its way in is left out. On SiO₂ the precursor is taken up by reacting (O–H* + HfCp(OMe)₃ → O–Hf(C₅H₅)(OMe)₂* + MeOH), at about 10^4 s⁻¹. Its calculated uptake is within tenfold on the two by all 3 methods. It's over 1 s⁻¹ on both by all 3 methods."}}, "run_times": {"about": "Measured hours of all the calculations that this pair draws on, most of which other records share. A card is a GPU.", "programs": ["dft", "dft", "PET-MAD-S 1.6.0", "simple-dftd3 1.7"], "r²SCAN+rVV10": {"core_hours": 1368.25, "card_hours": 0.21}, "rev-vdW-DF2": {"core_hours": 160.7}, "optB88-vdW": {"core_hours": 222.94}, "HSE06-D3(BJ)": {"core_hours": 2.84, "card_hours": 0.15}, "ωB97M-V": {"core_hours": 7.56, "card_hours": 0.3}, "searches, and other runs": {"core_hours": 575.03, "card_hours": 0.28}}}